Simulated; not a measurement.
{"formula": "SrAgVO4", "space_group": "P2_1/m", "property": "surface energy and band edges", "of": {"face": "(0 0 1)", "termination": "O, with Ag at 0.42 Å and V at 1.69 Å beneath it as cut"}, "method": {"name": "r²SCAN on a slab, with HSE06 for the band edges that are marked so", "program": "dft", "known_error": "In our tests on ten faces, ionisation energies were on average 0.4 eV off in HSE06 and 0.8 in r²SCAN, and up to 1.1 and 1.7 too low (MgO), and seven faces' affinities 0.3 and 0.4 eV off on average, and up to 0.9 and 1.2; the surface energy is untested."}, "notes": ["The cut isn't flat, but goes round some atoms.", "The cut breaks 12.3 Ag–O (2.41 Å) and 6.2 Sr–O (2.45 Å) bonds per nm², for the two new faces together.", "The slab is bare and stoichiometric. A learned potential (PET-OMat) chose its cut and starting positions, from which r²SCAN relaxed it, with its middle held. A reconstruction may have been missed.", "The remaining notes are on the crystal's structure and ground state.", "r²SCAN puts Cu's and Ag's filled d levels too high, so such a compound's gap is typically 0.8 to 1.5 eV too narrow, and can close."], "caution": "Some of these results are doubtful; see the notes after them.", "values": {"surface_energy_J_per_m2": 0.81, "ionisation_energy_eV": 6.74, "electron_affinity_eV": 3.84, "ionisation_energy_hse06_eV": 7.5, "electron_affinity_hse06_eV": 3.47, "gap_at_face_eV": 2.9, "tensile_surface_stress_averaged_over_directions_N_per_m": -0.1, "outer_atoms_move_out_from_slab_middle_A": {"O": 0.02}}, "structure": {"cell": {"a": 5.577, "b": 5.825, "c": 7.035, "beta": 113.17}, "sites": [["Ag", "2e", 0.0953, 0.25, 0.4869], ["Sr", "2e", 0.2945, 0.25, 0.0609], ["V", "2e", 0.7223, 0.25, 0.6839], ["O", "2e", 0.4956, 0.25, 0.7967], ["O", "2e", 0.6076, 0.25, 0.4219], ["O", "4f", 0.0729, 0.5194, 0.2211]], "relaxed_in": "r²SCAN", "starting_structure": "a calculated one from the Alexandria database", "slab": {"atoms": 42, "thickness_A": 19.4, "surface_cell": {"a": 5.58, "b": 5.83, "gamma": 90.0}}}, "ground_state": {"method": "r²SCAN", "program": "dft", "energy_above_hull_meV_per_atom": 66, "magnetic_order": "none"}, "notes_on_the_results": {"notes": ["The surface stress isn't converged with thickness: a thinner slab gives -0.4 N/m."]}, "run_times": {"this_property": ["The learned potential PET-OMat, first guess at the structure, which DFT may not use (14 atoms): 15 s on 4 vCPUs (AMD EPYC).", "The learned potential PET-OMat, screening and relaxations of candidate slabs, 3 runs (at most 128 atoms): from 67 s (1 face) to 17 min (13 faces) on 16 vCPUs (AMD EPYC), summing to 22 min.", "r²SCAN relaxation in a fixed cell, 6 runs (cell with vacuum): from 15 s (28 atoms, 9 k-points, 8 steps) to 2.6 min (84 atoms, 6 k-points, 10 steps) on 16 vCPUs, summing to 5.2 min.", "r²SCAN single point, 6 runs (cell with vacuum): from 9 s (28 atoms, 12 k-points) to 37 s (84 atoms, 8 k-points) on 16 vCPUs, summing to 2.1 min.", "r²SCAN single point, 6 runs: from 8 s (14 atoms, 64 k-points) to 25 s (28 atoms, 16 k-points, cell with vacuum) on 4 vCPUs, summing to 78 s.", "r²SCAN single point with band energies, 3 runs (cell with vacuum): from 35 s (42 atoms, 12 k-points, bands at 29 k-points) to 3.9 min (84 atoms, 8 k-points, bands at 22 k-points) on 16 vCPUs, summing to 5.2 min.", "r²SCAN single point with band energies, 2 runs (14 atoms, bands at 1 k-point): 5 s (36 k-points) and 6 s (48 k-points) on 4 vCPUs (AMD EPYC).", "HSE06 single point with band energies (14 atoms, 48 k-points, bands at 2 k-points): 28 s on 16 vCPUs (Intel Xeon).", "HSE06 single point, 3 runs (cell with vacuum): from 21 s (28 atoms, 6 k-points) to 1.7 min (56 atoms, 6 k-points) on 16 vCPUs (AMD EPYC), summing to 2.6 min.", "Together these used 10 vCPU-hours.", "These runs were for 3 cuts of its faces together."]}}